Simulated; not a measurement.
{"guest": "Sn", "face": "CsCl-type RuSi(110)", "about": "Sn in place of Si, from the face inwards. That bears on whether it gathers at the face of a growing film of RuSi, or is buried in it. The face was cut from the crystal with a = 2.93 Å, with Ru and Si outermost.", "method": "Plane-wave PAW DFT in VASP 6.6.1, with its usual datasets at 450 eV. rev-vdW-DF2 made the structures, from the proposals of the learned potential PET-MAD. RPBE, BEEF-vdW and r²SCAN+rVV10 are single points on those, with all lengths scaled to each one's own lattice. The face is an ideal one, in a small cell with no other defect, and energies are electronic unless they say otherwise. The slab is Ru36Si36, 10.4 Å thick with its lowest 24 atoms held, in a cell of 0.73 nm² by 23.9 Å. Its k-mesh is 3×3 for structures and 4×4 shifted for energies, which are extrapolated from a Gaussian smearing of 0.2 eV, and have a dipole correction. The slab's runs have no spin, and each state was tested for a magnet from one start in rev-vdW-DF2. Against rev-vdW-DF2's, lengths are +0.6% in RPBE, +0.3% in BEEF-vdW, -0.6% in r²SCAN+rVV10. The guest is counted from solid α-Sn, and the atom that it replaces from solid Si, which needn't be in equilibrium with this compound.", "search": "One Si atom was replaced in each of 3 of its planes. At each site, PET-MAD relaxed 32 starts up to 1.5 Å off the site, and DFT the lowest one or two that stayed within 2.4 Å of it and left the other atoms on theirs. Any structure in which whole planes of the film had slid was set aside, even if lower, since these values are for the unfaulted film. The guest may be lower between the atoms, on top of the face, or where a neighbour has filled the site, none of which is sought here, and nor is any barrier.", "known_errors": ["Our check against measurements, mostly quoted ones, had only lone atoms in pure metals, with no halogen and only two on a lattice site. It added the interstitials' zero-point energies. For the deepest H's energy against the enthalpy of solution in the bulk, in 14 cases (H), rev-vdW-DF2 was off by a mean 0.11 eV (24% of their mean size), and by 21% in the changes between them, which met our mark. The first figure is 42% in RPBE, 52% in BEEF-vdW and 23% in r²SCAN+rVV10. For the face's state against the deepest, beside the enthalpy of segregation, in 15 cases (C, S, Si and H), rev-vdW-DF2 was off by a mean 0.29 eV (23% of their mean size), and by 56% in the changes between them, which missed our mark. The first figure is 25% in RPBE, 25% in BEEF-vdW and 30% in r²SCAN+rVV10. Those on a lattice site were off by 0.70 eV (50%) and 0.75 eV (79%), against measurements that we had marked beforehand as weak.", "In random samples, the differences between a case's states and tops moved by a mean 0.01 eV (1% of their mean size) and at most 0.10 eV, in 174 cases, with two more k-points each way in rev-vdW-DF2. Lone atoms' formation energies then moved by a mean 0.01 eV (1% of their mean size) and at most 0.14 eV, in 171 cases. The Bader charges' grid wasn't tested.", "Our DFT code, a second code with its own datasets, differed on the energies between states and tops by a mean 0.02 eV (1% of their mean size) and at most 0.14 eV, in 122 cases, and in r²SCAN+rVV10 by a mean 0.02 eV (1% of their mean size) and at most 0.15 eV, in 122 cases. It didn't repeat the formation energies.", "On lattice sites, a larger slab moved those differences in rev-vdW-DF2 by a mean 0.11 eV (13% of their mean size) and at most 0.53 eV, in 18 cases, and the formation energies by a mean 0.09 eV (5% of their mean size) and at most 0.59 eV, in 20 cases.", "Between the atoms, a larger slab moved those differences in rev-vdW-DF2 by a mean 0.08 eV (4% of their mean size) and at most 0.37 eV, in 9 cases, and the formation energies by a mean 0.05 eV (4% of their mean size) and at most 0.20 eV, in 9 cases.", "With three times the starts, on the same potential, 1 of 119 states and 1 of 15 tops were new or over 0.05 eV lower."], "sites": [{"site_under_the_outermost_atoms_Å": 0.0, "the_guest_lies": "in the site", "formation_energy_eV": {"rev-vdW-DF2": -0.3, "RPBE": -0.19, "BEEF-vdW": -0.28, "r²SCAN+rVV10": -0.29, "range": "0.11 eV, 42% of their mean size", "signs": "agree"}, "energy_over_that_at_4.2_Å_eV": {"rev-vdW-DF2": -2.48, "RPBE": -2.51, "BEEF-vdW": -2.55, "r²SCAN+rVV10": -2.6, "range": "0.12 eV, 5% of their mean size", "signs": "agree"}, "in_rev-vdW-DF2": {"move_off_the_site_Å": 0.76, "height_over_the_clean_face's_outermost_atoms_Å": 0.76, "nearest_neighbours_Å": {"Ru": [2.75, 2.75, 2.77, 2.77, 3.33, 3.33], "Si": [3.0, 3.01]}, "bader_charge_e": 0.41, "largest_move_of_a_film_atom_Å": 0.08, "it_and_its_neighbours_Å": "Sn 0.00 0.00 0.76; Ru 2.50 -0.67 -0.17; Ru -2.50 0.68 -0.17; Ru 1.54 2.11 -0.17; Ru -1.54 -2.11 -0.17; Si 0.96 -2.73 -0.06; Si -0.96 2.73 -0.06; Ru 0.49 -1.40 -2.22; Ru -0.49 1.40 -2.22"}}, {"site_under_the_outermost_atoms_Å": 2.1, "the_guest_lies": "in the site", "formation_energy_eV": {"rev-vdW-DF2": 2.17, "RPBE": 2.33, "BEEF-vdW": 2.26, "r²SCAN+rVV10": 2.32, "range": "0.16 eV, 7% of their mean size", "signs": "agree"}, "energy_over_that_at_4.2_Å_eV": {"rev-vdW-DF2": 0.0, "RPBE": 0.0, "BEEF-vdW": -0.01, "r²SCAN+rVV10": 0.01, "range": "0.02 eV, of values near zero", "signs": "too near zero to tell"}, "in_rev-vdW-DF2": {"move_off_the_site_Å": 0.03, "height_over_the_clean_face's_outermost_atoms_Å": -2.08, "nearest_neighbours_Å": {"Ru": [2.56, 2.56, 2.62, 2.62, 2.63, 2.63, 2.66, 2.66], "Si": [2.96, 2.96, 2.99, 2.99, 3.02, 3.02]}, "bader_charge_e": 0.78, "largest_move_of_a_film_atom_Å": 0.16, "it_and_its_neighbours_Å": "Sn 0.00 0.00 -2.08; Ru 0.51 -1.45 -0.03; Ru -0.51 1.45 -0.03; Ru 1.51 2.14 -2.18; Ru -1.51 -2.14 -2.18; Ru -2.53 0.71 -2.18; Ru 2.53 -0.71 -2.18; Ru 0.50 -1.41 -4.28; Ru -0.50 1.42 -4.28; Si 0.99 -2.79 -2.04; Si -0.99 2.79 -2.04; Si -1.98 -0.70 -4.21; Si 1.98 0.70 -4.21; Si 1.96 0.69 0.12; Si -1.97 -0.69 0.12"}}, {"site_under_the_outermost_atoms_Å": 4.2, "the_guest_lies": "in the site", "formation_energy_eV": {"rev-vdW-DF2": 2.17, "RPBE": 2.33, "BEEF-vdW": 2.27, "r²SCAN+rVV10": 2.31, "range": "0.16 eV, 7% of their mean size", "signs": "agree"}, "in_rev-vdW-DF2": {"move_off_the_site_Å": 0.04, "height_over_the_clean_face's_outermost_atoms_Å": -4.18, "nearest_neighbours_Å": {"Ru": [2.6, 2.6, 2.61, 2.61, 2.62, 2.62, 2.64, 2.64], "Si": [2.97, 2.97, 2.98, 2.98, 3.02, 3.02]}, "bader_charge_e": 0.76, "largest_move_of_a_film_atom_Å": 0.15, "it_and_its_neighbours_Å": "Sn 0.00 0.00 -4.18; Ru 0.50 -1.43 -2.07; Ru -0.50 1.44 -2.07; Ru 1.51 2.13 -4.21; Ru -1.51 -2.14 -4.21; Ru -2.52 0.71 -4.21; Ru 2.52 -0.71 -4.21; Ru 0.50 -1.42 -6.35; Ru -0.50 1.42 -6.35; Si 0.99 -2.80 -4.17; Si -0.99 2.80 -4.17; Si -1.98 -0.70 -6.30; Si 1.98 0.70 -6.30; Si -1.97 -0.70 -2.00; Si 1.97 0.70 -2.00"}}], "run_times": ["rev-vdW-DF2 single points on a crystal at several volumes in VASP, 3 runs (2 atoms): 370 to 444 s each on 16 vCPUs (AMD EPYC).", "RPBE single points on a crystal at several volumes in VASP, 3 runs (2 atoms): 23 to 39 s each on 16 vCPUs (AMD EPYC, Intel Xeon).", "BEEF-vdW single points on a crystal at several volumes in VASP, 3 runs (2 atoms): 395 to 431 s each on 16 vCPUs (AMD EPYC, Intel Xeon).", "r²SCAN+rVV10 single points on a crystal at several volumes in VASP, 3 runs (2 atoms): 89 to 367 s each on 16 vCPUs (AMD EPYC).", "a search with the learned potential PET-MAD, 4 runs (72 atoms): 41 to 60 s each on 16 vCPUs (AMD EPYC, Intel Xeon).", "rev-vdW-DF2 relaxation of a slab in VASP, with the learned potential PET-MAD choosing the steps, 5 runs (72 atoms): 634 to 1,813 s each on 16 vCPUs (Intel Xeon).", "rev-vdW-DF2 single point on a slab in VASP, with Bader's charges by critic2, 4 runs (72 atoms): 657 to 1,010 s each on 16 vCPUs (AMD EPYC, Intel Xeon).", "RPBE, BEEF-vdW and r²SCAN+rVV10 single points on a slab in VASP, 4 runs (72 atoms): 2,927 to 4,104 s each on 16 vCPUs (AMD EPYC, Intel Xeon).", "rev-vdW-DF2 test for spin in VASP, 4 runs (72 atoms): 2,063 to 4,299 s each on 16 vCPUs (AMD EPYC, Intel Xeon)."]}